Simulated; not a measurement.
{"material": "amorphous GaLaO₃ on monolayer WSe₂", "family": "amorphous insulators on monolayer channels", "design": {"channel": "WSe2", "host": "Ga", "guest": "La", "share": 0.5, "nitrogen": 0}, "what": "one periodic stack of amorphous GaLaO₃ and monolayer WSe₂, with two interfaces", "formula": "Ga25La25W12H8O79Se24", "method": "A stack is periodic, with one perfect trigonal prismatic sheet of 12 formula units between the two faces of a film of the insulator. The film was melted and quenched alone by the learned potential PET-MAD, with every mass set to 25 u, and four hydrogens on each face, which extra anions balance (two H₂O in an oxide). Restraints kept it within 21 Å, the anions apart, and each hydrogen on an anion near its face. That potential, with D3's dispersion, laid the sheet on the film and set the stack's height. Then r²SCAN+rVV10 relaxed its atoms for up to about eight steps at Γ, and r²SCAN at one other k-point lined up the sheet and the film's middle by the potentials at their atoms. The insulator's edges are medians over 6 cells of the glass alone, which PET-MAD quenched and r²SCAN relaxed. They are from PBE0 with 1/ε∞ of exact exchange, in one snapshot of PET-MAD's zero-point and 300 K vibrations. The sheet is cut from the 2H crystal, as r²SCAN+rVV10 relaxes that. Its edges are the free sheet's in HSE06, each moved as spin–orbit coupling moves r²SCAN's. The code is our DFT code, but for the crystal, the spin–orbit shifts and the glass's ε∞, which are VASP's.", "check_against_measurements": {"summary": "This method failed its check, against 20 barriers for holes by photoemission on MoS₂ and WS₂ of one or more layers. A change of insulator was 1.31 eV off (root mean square), where 0.5 was allowed and predicting no change gives 1.28. The values were 1.0 eV off, and the worst, one each of TiO₂ and ZnO, 2.5 eV. Three changes of channel on silica were 0.95 eV off, against 0.57. Six conduction edges by internal photoemission were from 0.4 eV too low to 1.4 eV too high. These figures are from before hydrogen was tethered to the anions in the melt. The channel's gap, which the barrier for electrons subtracts, is unchecked, as are the density, the permittivity and the bonds.", "properties": {}}, "caveats": ["The barriers rest on the dipoles of the film's faces, which the potential and the assumed amount of hydrogen set, and the standard errors leave that out. The potential feels no long-range field, and nothing keeps a film unpolarised. So a stack's barriers are for the film's middle, between faces whose own can differ by 2 eV. An insulator that is grown on a sheet may meet it quite differently, and its screening of the sheet's gap isn't included.", "A stack has a gap if r²SCAN gives it over 0.3 eV at its one k-point. The others are averaged in, and the mean is unsound if they are the majority.", "By our own rule, a cell is partly crystallised if its cations' strongest Bragg peak is over half a perfect crystal's. Glassy ones have 0.15 to 0.4 of it, and some lie between.", "The hybrid's gaps of these glasses can miss those of real films by about 2 eV either way. Silica's is 9.9 eV against a measured 8.9 (Afanas'ev and Stesmans, 2000).", "The quick quench leaves defects in some films, such as molecules of water, or silicon with under four anions."], "this_stack": {"electron_barrier_ev": 1.544, "hole_barrier_ev": 1.97, "r2scan_gap_at_one_k_point_ev": 2.269}, "mean_of_all_stacks": {"electron_barrier_ev": 1.962, "hole_barrier_ev": 1.552, "percent_with_a_gap": 100.0}, "partly_crystallised": false, "strongest_bragg_peak_of_the_cations": 0.181, "closest_pair_across_without_hydrogen": {"atoms": "Se–O", "angstrom": 2.88}, "hydrogens_on_no_anion": 0, "oxygens_with_two_or_more_hydrogens": 0, "quench_ps": 15.9, "structure_from_learned_potential": {"lattice_angstrom": [[11.424, 0.0, 0.0], [-5.712, 9.894, 0.0], [0.0, 0.0, 28.236]], "sites_fractional": [["W", 0.1966, 0.6721, 0.0617], ["Se", 0.8626, 0.3374, 0.0046], ["Se", 0.8637, 0.3376, 0.1203], ["W", 0.3623, 0.0044, 0.0624], ["Se", 0.0287, 0.6701, 0.003], ["Se", 0.0297, 0.6717, 0.1206], ["W", 0.196, 0.1707, 0.0619], ["Se", 0.8622, 0.8375, 0.0029], ["Se", 0.8626, 0.8386, 0.1188], ["W", 0.3649, 0.5044, 0.0613], ["Se", 0.0298, 0.1709, 0.0026], ["Se", 0.0294, 0.171, 0.1209], ["W", 0.5293, 0.8379, 0.0623], ["Se", 0.1967, 0.5046, 0.0028], ["Se", 0.1991, 0.5047, 0.119], ["W", 0.529, 0.3375, 0.0626], ["Se", 0.1969, 0.0045, 0.0028], ["Se", 0.1951, 0.0041, 0.121], ["W", 0.6949, 0.67, 0.0617], ["Se", 0.3635, 0.3368, 0.0028], ["Se", 0.3619, 0.3376, 0.121], ["W", 0.8626, 0.0058, 0.0616], ["Se", 0.5301, 0.6722, 0.0026], ["Se", 0.5294, 0.6709, 0.121], ["W", 0.6945, 0.1696, 0.0627], ["Se", 0.3631, 0.8386, 0.0032], ["Se", 0.3621, 0.8373, 0.1211], ["W", 0.8622, 0.5051, 0.0625], ["Se", 0.5292, 0.1708, 0.0037], ["Se", 0.5289, 0.1709, 0.1217], ["W", 0.0303, 0.8381, 0.0614], ["Se", 0.6956, 0.5031, 0.0033], ["Se", 0.696, 0.5049, 0.1215], ["W", 0.0307, 0.3366, 0.0617], ["Se", 0.6951, 0.0047, 0.0031], ["Se", 0.696, 0.0039, 0.1215], ["O", 0.2274, 0.3178, 0.3736], ["La", 0.3589, 0.3182, 0.5609], ["Ga", 0.2851, 0.7417, 0.4633], ["O", 0.0155, 0.9124, 0.7651], ["Ga", 0.18, 0.4401, 0.7797], ["O", 0.5909, 0.3969, 0.8375], ["O", 0.5431, 0.7336, 0.3384], ["O", 0.3292, 0.6135, 0.7788], ["Ga", 0.0017, 0.0144, 0.6106], ["O", 0.5358, 0.5614, 0.26], ["Ga", 0.1191, 0.6167, 0.2518], ["O", 0.23, 0.8276, 0.5831], ["O", 0.3997, 0.8651, 0.7344], ["O", 0.3033, 0.0376, 0.7767], ["O", 0.2601, 0.8881, 0.459], ["O", 0.0567, 0.4881, 0.2065], ["Ga", 0.7435, 0.4568, 0.709], ["O", 0.76, 0.1204, 0.6126], ["La", 0.466, 0.7263, 0.6944], ["La", 0.0335, 0.8582, 0.2921], ["La", 0.3804, 0.4895, 0.3161], ["Ga", 0.0099, 0.2959, 0.5624], ["La", 0.3308, 0.6336, 0.5636], ["Ga", 0.6804, 0.6929, 0.3571], ["O", 0.6786, 0.4008, 0.4441], ["O", 0.1918, 0.043, 0.411], ["O", 0.4789, 0.5609, 0.5728], ["O", 0.8651, 0.5356, 0.5814], ["O", 0.5403, 0.3852, 0.6293], ["La", 0.0289, 0.6841, 0.6324], ["O", 0.0237, 0.3516, 0.625], ["O", 0.7528, 0.2957, 0.8966], ["La", 0.8105, 0.2051, 0.4262], ["Ga", 0.3212, 0.7691, 0.7882], ["O", 0.9738, 0.1129, 0.563], ["O", 0.5701, 0.0591, 0.4487], ["Ga", 0.5935, 0.465, 0.4857], ["O", 0.0011, 0.0318, 0.3379], ["O", 0.7262, 0.9828, 0.4942], ["O", 0.5681, 0.5098, 0.3597], ["La", 0.1354, 0.9236, 0.5284], ["O", 0.3315, 0.6881, 0.4088], ["O", 0.9741, 0.6149, 0.2795], ["La", 0.3693, 0.8137, 0.321], ["La", 0.758, 0.3222, 0.8228], ["O", 0.7175, 0.7443, 0.4192], ["Ga", 0.0101, 0.5582, 0.7599], ["O", 0.9003, 0.2579, 0.3446], ["O", 0.1493, 0.8916, 0.6857], ["O", 0.6541, 0.1015, 0.7869], ["O", 0.4892, 0.0385, 0.3291], ["O", 0.8674, 0.7768, 0.2266], ["La", 0.8767, 0.2052, 0.6863], ["La", 0.924, 0.5182, 0.4949], ["Ga", 0.1524, 0.8818, 0.7512], ["O", 0.9831, 0.7315, 0.4447], ["Ga", 0.9079, 0.0519, 0.502], ["O", 0.6553, 0.9955, 0.6971], ["O", 0.5506, 0.2717, 0.2758], ["O", 0.1622, 0.6098, 0.5022], ["La", 0.5129, 0.1008, 0.7236], ["Ga", 0.4588, 0.368, 0.6854], ["O", 0.9906, 0.4339, 0.429], ["O", 0.3708, 0.8759, 0.8403], ["O", 0.2727, 0.6159, 0.6457], ["O", 0.4459, 0.8057, 0.5005], ["O", 0.0227, 0.434, 0.7984], ["O", 0.9409, 0.9146, 0.4942], ["O", 0.8342, 0.5117, 0.7672], ["Ga", 0.5732, 0.9908, 0.5081], ["O", 0.8889, 0.0788, 0.757], ["La", 0.122, 0.1477, 0.752], ["La", 0.7219, 0.4986, 0.2675], ["O", 0.9502, 0.8347, 0.5991], ["O", 0.1403, 0.7872, 0.354], ["Ga", 0.1727, 0.1391, 0.3614], ["O", 0.9714, 0.0479, 0.6712], ["Ga", 0.6687, 0.9479, 0.6308], ["Ga", 0.2584, 0.0551, 0.6553], ["La", 0.9989, 0.4975, 0.3498], ["Ga", 0.4289, 0.1604, 0.3192], ["O", 0.568, 0.3685, 0.7366], ["La", 0.1947, 0.3923, 0.45], ["La", 0.697, 0.6206, 0.5934], ["O", 0.4506, 0.5129, 0.7098], ["O", 0.729, 0.3007, 0.6833], ["La", 0.6917, 0.289, 0.5919], ["La", 0.6601, 0.7995, 0.2526], ["O", 0.995, 0.194, 0.4613], ["Ga", 0.1351, 0.4693, 0.6705], ["O", 0.5118, 0.8841, 0.2544], ["La", 0.5784, 0.8411, 0.4216], ["O", 0.1869, 0.3864, 0.5392], ["La", 0.4934, 0.4985, 0.7881], ["O", 0.1255, 0.3561, 0.7189], ["O", 0.027, 0.5357, 0.6962], ["O", 0.4893, 0.8498, 0.6128], ["O", 0.5166, 0.0683, 0.5512], ["O", 0.4703, 0.2442, 0.3778], ["Ga", 0.4065, 0.9475, 0.5973], ["Ga", 0.1341, 0.8608, 0.4102], ["O", 0.2495, 0.0966, 0.3097], ["O", 0.4165, 0.4137, 0.4746], ["Ga", 0.6332, 0.4016, 0.3813], ["La", 0.419, 0.1472, 0.4517], ["Ga", 0.7036, 0.9804, 0.7629], ["La", 0.6558, 0.1262, 0.2676], ["O", 0.7847, 0.3447, 0.2319], ["O", 0.1896, 0.0866, 0.6023], ["O", 0.7906, 0.0252, 0.2768], ["O", 0.7763, 0.4403, 0.3444], ["O", 0.1406, 0.7297, 0.7784], ["O", 0.6898, 0.8021, 0.6446], ["O", 0.2635, 0.346, 0.7995], ["O", 0.8034, 0.7404, 0.3119], ["La", 0.8392, 0.8304, 0.7103], ["Ga", 0.8417, 0.7582, 0.4617], ["O", 0.2796, 0.1304, 0.5115], ["Ga", 0.8756, 0.0852, 0.334], ["O", 0.2137, 0.5762, 0.2976], ["O", 0.8079, 0.6188, 0.6768], ["O", 0.4244, 0.0672, 0.6443], ["O", 0.3055, 0.1986, 0.6963], ["O", 0.7426, 0.6255, 0.5057], ["O", 0.8764, 0.3137, 0.5316], ["O", 0.5794, 0.3574, 0.5373], ["O", 0.6482, 0.7967, 0.7602], ["O", 0.2241, 0.8069, 0.2464], ["O", 0.7524, 0.0094, 0.3839], ["H", 0.8772, 0.3842, 0.2204], ["H", 0.1144, 0.4503, 0.2017], ["H", 0.8967, 0.7898, 0.1941], ["H", 0.3028, 0.8419, 0.2261], ["H", 0.322, 0.007, 0.8066], ["H", 0.4678, 0.9312, 0.842], ["H", 0.7684, 0.2934, 0.93], ["H", 0.5783, 0.3852, 0.8714]]}, "structure_after_r2scan": {"lattice_angstrom": [[11.424, 0.0, 0.0], [-5.712, 9.894, 0.0], [0.0, 0.0, 28.236]], "sites_fractional": [["W", 0.281, 0.6655, 0.0619], ["Se", 0.9478, 0.3321, 0.003], ["Se", 0.9461, 0.3305, 0.1203], ["W", 0.448, 0.9995, 0.0619], ["Se", 0.1147, 0.6647, 0.0023], ["Se", 0.1148, 0.6673, 0.1205], ["W", 0.2815, 0.1657, 0.062], ["Se", 0.948, 0.8329, 0.0023], ["Se", 0.9513, 0.8342, 0.119], ["W", 0.4482, 0.4995, 0.0624], ["Se", 0.1158, 0.1669, 0.0025], ["Se", 0.1147, 0.1661, 0.1211], ["W", 0.6147, 0.8324, 0.0619], ["Se", 0.2821, 0.4994, 0.0028], ["Se", 0.2813, 0.4994, 0.1214], ["W", 0.6151, 0.3324, 0.0627], ["Se", 0.2831, 0.0007, 0.0022], ["Se", 0.2812, 0.9986, 0.1211], ["W", 0.7811, 0.6657, 0.0618], ["Se", 0.4491, 0.3331, 0.0033], ["Se", 0.4477, 0.3323, 0.1216], ["W", 0.9484, 0.0008, 0.0613], ["Se", 0.6143, 0.6655, 0.0029], ["Se", 0.6153, 0.6664, 0.1215], ["W", 0.7796, 0.1645, 0.0616], ["Se", 0.4479, 0.8325, 0.0028], ["Se", 0.4477, 0.8323, 0.1211], ["W", 0.9479, 0.4994, 0.0621], ["Se", 0.6138, 0.1662, 0.0027], ["Se", 0.6142, 0.1646, 0.1217], ["W", 0.1169, 0.8332, 0.0608], ["Se", 0.7807, 0.4987, 0.0031], ["Se", 0.7822, 0.5005, 0.1216], ["W", 0.1152, 0.3328, 0.0619], ["Se", 0.7804, 0.9987, 0.0024], ["Se", 0.7815, 0.9992, 0.1211], ["O", 0.2051, 0.3164, 0.3739], ["La", 0.3384, 0.3192, 0.561], ["Ga", 0.2655, 0.749, 0.4637], ["O", 0.9876, 0.9104, 0.7647], ["Ga", 0.1554, 0.44, 0.7793], ["O", 0.569, 0.3935, 0.8393], ["O", 0.5236, 0.7341, 0.3382], ["O", 0.3012, 0.6144, 0.7776], ["Ga", 0.9785, 0.0164, 0.6114], ["O", 0.5178, 0.5589, 0.2609], ["Ga", 0.1032, 0.6153, 0.2508], ["O", 0.206, 0.8306, 0.584], ["O", 0.3699, 0.8667, 0.7348], ["O", 0.2743, 0.0399, 0.7774], ["O", 0.2373, 0.8937, 0.4591], ["O", 0.0611, 0.4907, 0.2043], ["Ga", 0.7189, 0.4567, 0.7104], ["O", 0.7339, 0.1198, 0.6141], ["La", 0.4382, 0.7263, 0.6957], ["La", 0.0097, 0.8552, 0.2918], ["La", 0.3578, 0.4838, 0.3164], ["Ga", 0.9877, 0.2987, 0.5634], ["La", 0.31, 0.6357, 0.5635], ["Ga", 0.6583, 0.6902, 0.358], ["O", 0.6535, 0.395, 0.4431], ["O", 0.1624, 0.0416, 0.4085], ["O", 0.4589, 0.5635, 0.5697], ["O", 0.8448, 0.5394, 0.5822], ["O", 0.5167, 0.3883, 0.6298], ["La", 0.0068, 0.6888, 0.6334], ["O", 0.9918, 0.3551, 0.6255], ["O", 0.7814, 0.3185, 0.8988], ["La", 0.7891, 0.2098, 0.4272], ["Ga", 0.2957, 0.7709, 0.7891], ["O", 0.9492, 0.115, 0.5643], ["O", 0.5451, 0.0648, 0.4488], ["Ga", 0.5722, 0.4625, 0.4851], ["O", 0.9708, 0.0336, 0.3338], ["O", 0.7036, 0.9906, 0.4937], ["O", 0.5419, 0.5094, 0.3636], ["La", 0.1121, 0.925, 0.5286], ["O", 0.3155, 0.7051, 0.4078], ["O", 0.9549, 0.6137, 0.276], ["La", 0.3451, 0.8083, 0.3227], ["La", 0.7405, 0.3226, 0.8252], ["O", 0.7022, 0.7532, 0.4187], ["Ga", 0.9871, 0.56, 0.7612], ["O", 0.8954, 0.2687, 0.3486], ["O", 0.1265, 0.8946, 0.6864], ["O", 0.6278, 0.1007, 0.7887], ["O", 0.4552, 0.0334, 0.3199], ["O", 0.8376, 0.7794, 0.2259], ["La", 0.8505, 0.204, 0.6873], ["La", 0.9041, 0.522, 0.4954], ["Ga", 0.1262, 0.8815, 0.7517], ["O", 0.9627, 0.7348, 0.4467], ["Ga", 0.8834, 0.0534, 0.5034], ["O", 0.6286, 0.9946, 0.6985], ["O", 0.5232, 0.272, 0.2708], ["O", 0.1437, 0.6145, 0.5022], ["La", 0.4874, 0.1034, 0.7249], ["Ga", 0.4348, 0.3701, 0.686], ["O", 0.9692, 0.4395, 0.4302], ["O", 0.3579, 0.8757, 0.8414], ["O", 0.2497, 0.6108, 0.6453], ["O", 0.425, 0.8112, 0.5011], ["O", 0.999, 0.434, 0.7989], ["O", 0.9136, 0.9136, 0.4971], ["O", 0.8092, 0.5061, 0.7688], ["Ga", 0.5493, 0.997, 0.5079], ["O", 0.8622, 0.0797, 0.7581], ["La", 0.0944, 0.1457, 0.7524], ["La", 0.7023, 0.4968, 0.2651], ["O", 0.9255, 0.8363, 0.6009], ["O", 0.1141, 0.7851, 0.3541], ["Ga", 0.1413, 0.137, 0.359], ["O", 0.9468, 0.049, 0.672], ["Ga", 0.6415, 0.9475, 0.6319], ["Ga", 0.2349, 0.0581, 0.656], ["La", 0.9775, 0.5013, 0.3503], ["Ga", 0.4012, 0.1608, 0.3147], ["O", 0.5424, 0.3682, 0.7372], ["La", 0.1708, 0.3883, 0.4506], ["La", 0.674, 0.6212, 0.593], ["O", 0.4278, 0.515, 0.7111], ["O", 0.7049, 0.301, 0.6848], ["La", 0.6733, 0.2921, 0.5923], ["La", 0.6374, 0.7978, 0.2557], ["O", 0.9733, 0.194, 0.4623], ["Ga", 0.1079, 0.47, 0.6707], ["O", 0.4796, 0.8697, 0.2491], ["La", 0.5601, 0.8461, 0.4221], ["O", 0.1653, 0.3883, 0.541], ["La", 0.468, 0.4968, 0.7894], ["O", 0.0983, 0.3555, 0.7188], ["O", 0.0083, 0.544, 0.6975], ["O", 0.4622, 0.8495, 0.6142], ["O", 0.4954, 0.0717, 0.553], ["O", 0.4481, 0.2401, 0.3739], ["Ga", 0.3828, 0.9501, 0.5983], ["Ga", 0.11, 0.8614, 0.4102], ["O", 0.2209, 0.0984, 0.3071], ["O", 0.3936, 0.4065, 0.4741], ["Ga", 0.6092, 0.3987, 0.3801], ["La", 0.3919, 0.1502, 0.4493], ["Ga", 0.6771, 0.9799, 0.7642], ["La", 0.6105, 0.1132, 0.2558], ["O", 0.7633, 0.3407, 0.225], ["O", 0.1664, 0.0895, 0.6028], ["O", 0.7551, 0.0351, 0.2763], ["O", 0.7516, 0.4409, 0.3422], ["O", 0.1143, 0.7319, 0.781], ["O", 0.6615, 0.8007, 0.6448], ["O", 0.2387, 0.3465, 0.7996], ["O", 0.7825, 0.7335, 0.3131], ["La", 0.8107, 0.8295, 0.7102], ["Ga", 0.8198, 0.7602, 0.4625], ["O", 0.2562, 0.1314, 0.5114], ["Ga", 0.848, 0.0932, 0.3323], ["O", 0.1911, 0.5731, 0.2993], ["O", 0.7838, 0.6193, 0.6789], ["O", 0.4007, 0.0692, 0.6458], ["O", 0.2802, 0.2016, 0.6969], ["O", 0.7198, 0.6238, 0.5048], ["O", 0.8543, 0.3154, 0.5319], ["O", 0.5603, 0.3608, 0.5381], ["O", 0.6213, 0.7964, 0.761], ["O", 0.2082, 0.8043, 0.2454], ["O", 0.723, 0.0164, 0.3819], ["H", 0.8569, 0.3784, 0.2153], ["H", 0.1012, 0.4357, 0.2112], ["H", 0.8721, 0.7952, 0.194], ["H", 0.2978, 0.8357, 0.2316], ["H", 0.2916, 0.0146, 0.8085], ["H", 0.4521, 0.9425, 0.8366], ["H", 0.8464, 0.3538, 0.9243], ["H", 0.5485, 0.3836, 0.8727]]}, "definitions": "The barrier for holes is the channel's valence edge less the insulator's, and that for electrons is the insulator's conduction edge less the channel's. By our own rule, the glass's valence edge passes over one filled level for every 20 anions, which in oxides usually puts it 0.2 to 0.7 eV under the highest, and with nitrogen can put it further. Its conduction edge passes over up to as many empty levels that are spread over fewer than ten atoms.", "run_times": ["r²SCAN and HSE06 on the channel in our DFT code, 2 runs (3 to 12 atoms): 24 to 45 s each on 16 vCPUs (AMD EPYC, Intel Xeon).", "melt, quench and vibrations of the glass with PET-MAD, 6 runs (105 atoms): 1,977 to 2,139 s each on 4 vCPUs (AMD EPYC).", "r²SCAN relaxation of the glass in our DFT code, 6 runs (105 atoms): 121 to 1,697 s each on 16 vCPUs (AMD EPYC).", "levels of the glass in our DFT code, once with HSE06 and twice with dielectric-dependent PBE0, 6 runs (105 atoms): 342 to 593 s each on 16 vCPUs (AMD EPYC, Intel Xeon).", "melt and quench of the film with PET-MAD, 16 runs (137 atoms): 2,317 to 4,117 s each on 4 vCPUs (AMD EPYC).", "relaxation of the sheet on the film with PET-MAD and D3, 16 runs (173 atoms): 213 to 679 s each on 4 vCPUs (AMD EPYC, Intel Xeon).", "r²SCAN+rVV10 relaxation of the stack in our DFT code, 16 runs (173 atoms): 102 to 231 s each on 16 vCPUs (AMD EPYC, Intel Xeon)."]}